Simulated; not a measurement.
{"material": "amorphous SiO₂/largely crystalline HfO₂ with an oxide layer of 50% Lu and 50% Nd", "family": "dipole layers between amorphous silica and largely crystalline hafnia", "design": {"dopant": "Lu", "codopant": "Nd", "share": 50}, "added_cations_1e14_per_cm2": {"Lu": 3.63, "Nd": 3.63}, "method": "Learned potentials made this structure. NEP89 quenched the two films, and PET-MAD relaxed them, and then, with every mass set to 25 u, melted the middle of the stack at 5000 K, held it at 3200 K for 4.5 ps, cooled it to 1400 K in 9 ps and then to 100 K, and relaxed it. r²SCAN in our DFT code at 500 eV (PAW, Γ point, dipole correction) then relaxed it for up to 12 steps, towards 0.12 eV/Å. Atoms tagged 0 stayed where the potentials put them, and those tagged 2 moved as one body. The undoped stacks' and crystalline oxides' values were calculated beforehand in our DFT code, with the same PAW files. A threshold shift is the vacuum step of a blank, which is the same stack with a layer of HfO₂, less this stack's. The learned potential is poor for open 4f shells, so it melted La in place of Nd, and only the DFT relaxation tells the two apart. There Nd is trivalent, with its 4f electrons held in the core, so their levels are left out of the gap.", "check_against_measurements": "This method missed its check: for six elements, differences between mean shifts were 0.32 V off, where 0.25 was allowed and predicting no change gives 0.44. That supports a large change's direction, and not its size. The other quantities are unchecked. No measured shift was compared for Lu. No measured shift was compared for Nd.", "limits": "There is no silicon channel, gate metal or fixed charge, and the layer was put at the interface by hand. The potentials have no explicit long-range electrostatics. PET-MAD's energies favour large dipoles more than r²SCAN's do, so it probably exaggerates differences between layers. The slab's free faces can set its gap. The melt's height is fixed by an assumed volume for each oxide, which the added thickness mostly repeats.", "note": "This is one small glass. Its step scatters from glass to glass by 0.6 to 1.2 V, depending on the layer, so only the mean of many is a prediction. A state's shares are as our DFT code divides it among the atoms, and another division would give other shares.", "caution": "Some of these results are doubtful; see the notes after them.", "zero_of_the_shifts": "The blank only adds HfO₂ to HfO₂, which should shift nothing, yet its vacuum step lies 0.26 ± 0.05 V from that of the stack with no layer, for an unknown cause. So the zero of these shifts is unsure by about that much, and those from the blank were mostly more negative than the measured ones.", "threshold_shift_of_all_cells_V": {"mean": -0.295, "standard_error": 0.064, "cells": 128, "mean_from_the_stack_with_no_layer": -0.03}, "r2SCAN": {"vacuum_step_hafnia_less_silica_eV": -2.492, "slab_gap_eV": 3.404, "highest_filled_state_shares": {"Si": 0.02, "O": 0.92, "Hf": 0.0, "Lu": 0.05, "Nd": 0.01}, "lowest_empty_state_shares": {"Si": 0.0, "O": 0.39, "Hf": 0.61, "Lu": 0.0, "Nd": 0.0}, "threshold_shift_V": 0.409, "largest_force_left_eV_per_angstrom": 0.099, "dopants": {"Lu": {"effective_coordination_number": 4.66, "oxygen_bond_angstrom": 2.157, "share_of_its_oxygens_on_Si": 0.58, "share_of_its_oxygens_on_Hf": 0.42}, "Nd": {"effective_coordination_number": 4.85, "oxygen_bond_angstrom": 2.366, "share_of_its_oxygens_on_Si": 0.42, "share_of_its_oxygens_on_Hf": 0.53}}, "Si_O_Si_bridges": 40, "oxygens_on_one_Si": 16, "O_O_bonds": 0}, "structure_from_the_learned_potentials": {"cell_angstrom": [10.5, 10.5, 29.0], "elements": "Si Si Si O O Si O Si O O O O O Si O Si O Si O O O Si O O Si O O O O O Si Si Si O Si Si O Si O O O O Si O Si O O O O O Si Si O O O Si Si O O O Si O O Si O O O O O O O O Hf O O O Hf O O O O O O O O O O O Hf Hf O O O O Hf O Hf Hf Hf Hf Hf O O O O Hf O Hf O Hf Hf O O O O Hf O O Hf O Hf Hf Hf O O Hf Hf O Hf Hf O O O O Hf O O O O O O O O O Lu O Lu Nd Nd O O O O Lu Lu O Nd O O O Nd O O O", "tags": "10000010011110101010001000001111110011000001101000111111111011110110100012221221221222211111122111212121121212221121112221122111221221211122122111111111111111111111", "positions_angstrom": [[4.069, 6.373, 11.946], [4.351, 6.326, 8.827], [2.448, 8.462, 7.978], [2.838, 4.144, 6.138], [7.627, 9.33, 5.28], [5.653, 1.527, 7.727], [5.169, 0.716, 9.016], [7.677, 0.293, 5.974], [6.146, 0.677, 6.408], [2.232, 2.401, 12.334], [8.818, 8.8, 16.173], [3.84, 6.333, 10.351], [3.361, 7.7, 12.638], [7.079, 5.138, 6.08], [8.629, 9.942, 11.853], [1.261, 4.443, 6.388], [2.077, 4.045, 10.356], [0.442, 7.311, 6.329], [4.384, 9.397, 10.854], [1.574, 8.473, 6.594], [0.241, 3.421, 5.586], [9.214, 2.897, 5.903], [7.8, 0.112, 14.626], [8.537, 1.519, 5.244], [8.112, 7.9, 5.91], [5.745, 7.101, 8.668], [7.882, 7.853, 7.531], [10.353, 6.924, 7.779], [9.893, 3.88, 10.267], [7.283, 3.968, 11.196], [0.134, 7.528, 9.286], [9.641, 10.228, 10.628], [6.919, 6.459, 15.845], [0.499, 6.166, 10.084], [7.291, 6.694, 8.52], [4.309, 4.074, 6.816], [5.132, 9.519, 13.461], [9.17, 10.248, 15.51], [3.362, 9.729, 8.326], [4.557, 2.524, 7.129], [8.149, 4.062, 5.519], [8.451, 0.153, 7.392], [8.473, 1.536, 8.261], [9.722, 8.717, 9.964], [3.952, 10.422, 9.657], [7.405, 5.312, 7.672], [1.5, 8.397, 9.264], [3.285, 7.091, 7.892], [7.002, 2.208, 8.33], [9.685, 7.836, 5.476], [3.939, 9.255, 12.443], [8.881, 4.149, 11.544], [7.973, 6.675, 9.949], [3.196, 5.072, 12.557], [9.24, 3.15, 12.826], [6.116, 2.956, 11.842], [2.005, 0.886, 11.667], [9.101, 0.949, 9.668], [5.605, 6.414, 12.352], [4.376, 4.826, 8.251], [3.022, 3.69, 11.627], [7.998, 6.5, 14.601], [2.856, 0.935, 10.285], [0.722, 4.61, 9.623], [0.984, 4.418, 8.007], [0.5, 0.405, 11.302], [2.687, 10.294, 12.666], [9.368, 2.627, 7.501], [6.543, 1.468, 11.428], [7.318, 6.586, 5.346], [1.026, 5.926, 5.75], [5.529, 4.662, 5.891], [1.181, 9.709, 19.675], [3.711, 6.411, 21.934], [6.198, 1.164, 23.693], [3.711, 9.91, 21.935], [6.472, 2.916, 19.619], [6.24, 6.411, 21.736], [0.993, 6.407, 21.757], [5.096, 4.6, 20.115], [6.197, 4.662, 23.69], [3.398, 1.157, 23.754], [5.102, 1.136, 19.89], [8.638, 8.158, 23.756], [0.952, 4.657, 23.713], [6.198, 8.167, 23.686], [8.967, 2.904, 21.942], [7.658, 1.237, 19.989], [6.465, 9.923, 19.597], [3.782, 8.135, 18.321], [5.09, 8.208, 20.084], [2.336, 4.741, 19.897], [5.923, 7.719, 15.819], [6.24, 9.918, 21.732], [2.25, 6.408, 23.336], [5.226, 9.723, 17.953], [1.144, 6.402, 19.556], [9.052, 4.687, 18.054], [10.085, 1.155, 22.236], [9.079, 1.238, 18.46], [7.491, 9.909, 23.321], [2.368, 8.056, 19.833], [0.994, 9.909, 21.756], [7.884, 2.831, 18.062], [9.009, 4.193, 16.08], [2.249, 2.906, 23.336], [10.214, 6.419, 18.068], [10.082, 4.655, 22.239], [7.586, 8.008, 19.562], [7.49, 6.408, 23.323], [2.249, 9.908, 23.337], [8.967, 9.906, 21.94], [10.309, 8.163, 20.05], [2.734, 10.138, 18.457], [6.242, 2.907, 21.734], [1.162, 3.073, 19.708], [5.227, 3.057, 18.004], [8.032, 10.034, 18.282], [7.49, 2.905, 23.322], [3.398, 8.158, 23.753], [4.829, 4.66, 22.217], [3.752, 4.6, 18.42], [6.376, 6.407, 19.604], [0.995, 2.902, 21.754], [3.713, 2.909, 21.938], [9.017, 8.173, 18.084], [4.116, 1.164, 17.802], [2.764, 2.573, 18.67], [4.828, 8.162, 22.215], [4.83, 1.16, 22.216], [2.507, 6.355, 17.966], [0.954, 8.159, 23.714], [8.636, 4.655, 23.754], [7.594, 4.789, 19.531], [10.083, 8.158, 22.238], [0.016, 3.075, 18.041], [0.131, 1.135, 19.957], [5.342, 1.129, 16.191], [0.954, 1.16, 23.713], [8.64, 1.154, 23.755], [10.298, 4.673, 20.046], [8.968, 6.407, 21.944], [3.397, 4.659, 23.751], [4.961, 6.371, 18.194], [1.633, 9.869, 16.296], [6.401, 2.898, 13.471], [9.593, 5.114, 14.271], [6.656, 3.004, 15.818], [3.243, 6.162, 15.34], [0.123, 10.187, 14.817], [1.132, 5.145, 14.878], [5.939, 5.157, 15.749], [2.615, 1.186, 16.318], [5.909, 9.739, 15.397], [8.038, 1.251, 12.81], [0.163, 9.607, 17.937], [7.625, 7.401, 12.064], [4.59, 3.332, 11.346], [3.186, 4.212, 16.491], [9.296, 1.094, 16.46], [1.277, 3.037, 15.953], [7.733, 6.424, 17.361], [9.137, 5.62, 12.215], [3.127, 8.372, 16.334]]}, "structure_after_r2SCAN": {"cell_angstrom": [10.5, 10.5, 29.0], "elements": "Si Si Si O O Si O Si O O O O O Si O Si O Si O O O Si O O Si O O O O O Si Si Si O Si Si O Si O O O O Si O Si O O O O O Si Si O O O Si Si O O O Si O O Si O O O O O O O O Hf O O O Hf O O O O O O O O O O O Hf Hf O O O O Hf O Hf Hf Hf Hf Hf O O O O Hf O Hf O Hf Hf O O O O Hf O O Hf O Hf Hf Hf O O Hf Hf O Hf Hf O O O O Hf O O O O O O O O O Lu O Lu Nd Nd O O O O Lu Lu O Nd O O O Nd O O O", "tags": "10000010011110101010001000001111110011000001101000111111111011110110100012221221221222211111122111212121121212221121112221122111221221211122122111111111111111111111", "positions_angstrom": [[4.014, 6.339, 11.886], [4.351, 6.326, 8.827], [2.448, 8.462, 7.978], [2.838, 4.144, 6.138], [7.627, 9.33, 5.28], [5.653, 1.527, 7.727], [5.149, 0.711, 8.997], [7.677, 0.293, 5.974], [6.146, 0.677, 6.408], [2.182, 2.35, 12.345], [8.114, 8.771, 15.779], [3.73, 6.297, 10.311], [3.313, 7.655, 12.61], [7.079, 5.138, 6.08], [8.508, 9.893, 11.765], [1.261, 4.443, 6.388], [1.865, 4.011, 10.407], [0.442, 7.311, 6.329], [4.346, 9.346, 10.803], [1.574, 8.473, 6.594], [0.241, 3.421, 5.586], [9.214, 2.897, 5.903], [7.584, 0.388, 14.491], [8.537, 1.519, 5.244], [8.112, 7.9, 5.91], [5.745, 7.101, 8.668], [7.882, 7.853, 7.531], [10.353, 6.924, 7.779], [9.703, 3.944, 10.061], [7.087, 3.976, 10.906], [0.128, 7.537, 9.278], [9.61, 10.207, 10.614], [6.387, 6.331, 15.469], [0.45, 6.178, 10.093], [7.291, 6.694, 8.52], [4.309, 4.074, 6.816], [5.223, 9.426, 13.296], [8.865, 10.111, 15.18], [3.362, 9.729, 8.326], [4.557, 2.524, 7.129], [8.149, 4.062, 5.519], [8.451, 0.153, 7.392], [8.473, 1.536, 8.261], [9.72, 8.748, 9.898], [3.939, 10.42, 9.645], [7.405, 5.312, 7.672], [1.51, 8.377, 9.271], [3.285, 7.091, 7.892], [7.002, 2.208, 8.33], [9.685, 7.836, 5.476], [3.934, 9.195, 12.389], [8.663, 4.194, 11.298], [7.98, 6.713, 9.934], [3.119, 5.049, 12.551], [9.012, 3.147, 12.556], [5.933, 2.988, 11.584], [1.979, 0.832, 11.672], [9.076, 0.973, 9.696], [5.557, 6.375, 12.2], [4.376, 4.826, 8.251], [2.879, 3.667, 11.597], [7.591, 6.413, 14.358], [2.821, 0.901, 10.293], [0.608, 4.635, 9.579], [0.984, 4.418, 8.007], [0.46, 0.351, 11.345], [2.69, 10.24, 12.666], [9.368, 2.627, 7.501], [6.314, 1.479, 11.211], [7.318, 6.586, 5.346], [1.026, 5.926, 5.75], [5.529, 4.662, 5.891], [0.675, 9.447, 19.228], [3.184, 6.194, 21.519], [5.672, 0.948, 23.278], [3.184, 9.693, 21.521], [5.945, 2.703, 19.222], [5.714, 6.194, 21.322], [0.467, 6.19, 21.343], [4.58, 4.398, 19.716], [5.671, 4.445, 23.276], [2.872, 0.94, 23.339], [4.583, 0.932, 19.502], [8.111, 7.942, 23.342], [0.426, 4.44, 23.299], [5.672, 7.95, 23.272], [8.441, 2.687, 21.527], [7.152, 1.047, 19.63], [5.988, 9.732, 19.21], [3.283, 7.929, 17.91], [4.595, 8.002, 19.677], [1.814, 4.518, 19.533], [5.413, 7.597, 15.529], [5.713, 9.701, 21.318], [1.723, 6.191, 22.922], [4.771, 9.527, 17.564], [0.615, 6.184, 19.142], [8.491, 4.489, 17.655], [9.559, 0.939, 21.822], [8.587, 1.108, 18.095], [6.964, 9.692, 22.906], [1.866, 7.826, 19.424], [0.468, 9.692, 21.341], [7.333, 2.581, 17.625], [8.331, 3.972, 15.727], [1.723, 2.689, 22.922], [9.665, 6.179, 17.667], [9.556, 4.438, 21.824], [7.087, 7.832, 19.157], [6.964, 6.192, 22.909], [1.723, 9.691, 22.923], [8.441, 9.69, 21.525], [9.778, 7.929, 19.669], [2.246, 9.951, 18.064], [5.716, 2.69, 21.319], [0.645, 2.883, 19.307], [4.698, 2.857, 17.64], [7.602, 9.877, 17.909], [6.964, 2.688, 22.908], [2.871, 7.941, 23.338], [4.302, 4.443, 21.803], [3.245, 4.408, 18.052], [5.872, 6.222, 19.188], [0.468, 2.685, 21.34], [3.187, 2.692, 21.523], [8.504, 7.943, 17.662], [3.641, 0.967, 17.362], [2.169, 2.4, 18.138], [4.302, 7.945, 21.8], [4.304, 0.943, 21.802], [1.979, 6.088, 17.582], [0.427, 7.942, 23.299], [8.11, 4.438, 23.34], [7.058, 4.563, 19.13], [9.557, 7.941, 21.824], [-0.521, 2.946, 17.659], [-0.366, 0.906, 19.512], [4.967, 0.96, 15.863], [0.428, 0.943, 23.299], [8.114, 0.938, 23.341], [9.773, 4.464, 19.666], [8.441, 6.191, 21.53], [2.87, 4.443, 23.337], [4.441, 6.167, 17.803], [1.201, 9.634, 15.859], [6.21, 2.963, 13.203], [9.182, 4.93, 14.055], [6.073, 2.939, 15.456], [2.828, 5.941, 14.987], [-0.32, 9.7, 14.369], [0.702, 4.895, 14.663], [5.367, 5.076, 15.311], [2.227, 0.947, 15.85], [5.857, 9.611, 15.311], [7.839, 1.271, 12.545], [-0.198, 9.025, 17.469], [7.5, 7.458, 11.998], [4.407, 3.374, 11.147], [2.867, 3.984, 16.1], [9.424, 0.734, 16.266], [0.956, 2.841, 15.756], [7.176, 6.246, 17.014], [8.902, 5.615, 12.062], [2.611, 8.094, 15.978]]}, "notes_on_the_results": {"known_limit": "Where our DFT code holds a lanthanide's 4f shell in the core, it uses pslibrary's PAW files with an added f projector. That projector was set by agreement with VASP, so a repeat in VASP isn't wholly independent. "}, "run_times": ["melt and quench of 2 cells with the learned potential PET-MAD, 64 runs (164 atoms): 2,451 to 6,297 s each on 4 vCPUs (AMD EPYC, Intel Xeon).", "r²SCAN relaxation in our DFT code, 128 runs (164 atoms): 128 to 1,250 s each on 16 vCPUs (AMD EPYC, Intel Xeon).", "HSE06 single point in our DFT code, 4 runs (164 atoms): 422 to 1,020 s each on 16 vCPUs (AMD EPYC, Intel Xeon)."]}